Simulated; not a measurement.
{"formula": "AgNiPd2O6", "space_group": "C2/m", "property": "lattice thermal conductivity", "of": {"temperature_K": 600}, "method": {"name": "the phonons' Boltzmann equation with three-phonon, four-phonon and isotope scattering but none by electrons or spins, and wave-like tunnelling between branches, on forces from r²SCAN+U", "program": "The DFT code, phono3py 4.13 and FourPhonon 1.3, with our own scripts for the force constants", "known_error": "In our test of r²SCAN near 300 K on 7 crystals with such strongly damped phonons, it was typically a factor of 1.4 from the measured value, and mostly too low. None of those was a metal or a magnet, or held hydrogen."}, "notes": ["Ni and Pd are ordered here on sites with like surroundings, over which a real sample may mix them at random. The conductivity is the ordered model's. Scattering by disorder is left out, so the disordered alloy's may be several times lower, above all where it mixes unlike masses.", "The conductivity is a mean over directions, for the perfect lattice as it is at 0 K, whether or not that survives to this temperature.", "The force constants were fitted to the forces in 142 randomly displaced supercells, without the long-range forces of Born charges, which need a gap.", "The forces are those of the ferromagnetic state that was calculated, at 0 K. Heat that the spins carry is left out, and so is their scattering of phonons. That scattering would lower the lattice's part, above all where the spins are disordered.", "The strongest bonds set the cubic forces' share, which says little of a loosely held atom.", "The carriers' medians are weighted by the heat that each mode carries, and that of the free path needn't be the product of the other two. These medians follow whichever modes still carry the heat, so more scattering can raise them.", "The carriers' speed along a direction is only its part that way, and the figures that name no direction are of the mean.", "Branches are counted from the lowest at each wavevector.", "The phonons' mesh has 990 wavevectors, and a listed mode's share of the heat is that of all its equivalent wavevectors together. The modes nearest Γ also stand for the longer waves that the mesh misses, so their shares, and those of the lowest frequencies, depend on the mesh. The four-phonon rates are sampled at random, so the lifetime and share of a mode that is scattered mostly that way can be far off.", "Tunnelling between branches is in the conductivity, and is left out of the shares of the heat and of the medians.", "An element's sites are numbered in the order in which the structure lists them.", "The heat capacity and the diffusivity too are the vibrations' alone.", "The supercells' electrons are smeared by 0.2 eV, which weakens any anomaly that comes from the Fermi surface.", "Wavevectors q are in the reciprocal axes of the conventional cell.", "The remaining notes are on the crystal's structure and ground state.", "r²SCAN+U can choose the wrong magnetic order, or give one to a crystal that really has none."], "caution": "Some of these results are doubtful; see the notes after them.", "values": {"conductivity_W_per_m_K": 3.2, "conductivity_by_axis_W_per_m_K": {"a": 4.4, "b": 4.5, "c": 0.98}, "principal_conductivities_W_per_m_K": [0.65, 4.4, 4.5], "isotopically_pure_conductivity_W_per_m_K": 3.2, "conductivity_in_100_nm_grains_W_per_m_K": 3.0, "conductivity_by_axis_within_one_100_nm_grain_W_per_m_K": {"a": 4.0, "b": 4.2, "c": 0.89}, "frequency_below_which_heat_is_carried_in_100_nm_grains_cm-1": {"50%": 152, "90%": 286}, "percent_of_heat_by_the_lowest_three_branches_in_100_nm_grains": 26, "lattice_thermal_diffusivity_mm2_per_s": 1.1, "isochoric_heat_capacity_MJ_per_m3_K": 2.92, "heat_carriers": {"median_free_path_nm": 4.6, "median_speed_km_per_s": 3.1, "median_lifetime_ps": 1.4, "percent_of_heat_capacity_that_carries_half_the_heat": 4.6}, "heat_carriers_along_the_best_direction": {"median_speed_km_per_s": 2.8, "median_lifetime_ps": 1.3, "percent_of_heat_capacity_that_carries_half_the_heat": 3.0}, "heat_carriers_along_the_worst_direction": {"median_speed_km_per_s": 1.6, "median_lifetime_ps": 3.7, "percent_of_heat_capacity_that_carries_half_the_heat": 0.28}, "frequency_below_which_heat_is_carried_cm-1": {"50%": 130, "90%": 282}, "percent_of_heat_by_frequency_cm-1": {"0 to 50": 22, "50 to 100": 17, "100 to 150": 13, "150 to 200": 13, "200 to 250": 17, "250 to 300": 10, "300 to 350": 2, "350 to 400": 1, "over 400": 5}, "percent_of_heat_by_branch": {"1": 9, "2": 10, "3": 11, "4": 12, "5": 10, "6": 4, "7 to 30": 44}, "modes_that_carry_the_most_heat": [{"branch": 2, "at": "q = (0, 1/5, 0)", "equivalent_wavevectors": 2, "frequency_cm-1": 25, "speed_km_per_s": 3.2, "lifetime_ps": 26, "percent_of_heat": 1.4}, {"branch": 3, "at": "q = (1/11, 0, 0)", "equivalent_wavevectors": 2, "frequency_cm-1": 33, "speed_km_per_s": 5.1, "lifetime_ps": 12, "percent_of_heat": 1.2}, {"branch": 2, "at": "q = (0, 1/5, 1/9)", "equivalent_wavevectors": 4, "frequency_cm-1": 26, "speed_km_per_s": 3.1, "lifetime_ps": 16, "percent_of_heat": 1.2}, {"branch": 2, "at": "q = (1/11, 0, 0)", "equivalent_wavevectors": 2, "frequency_cm-1": 20, "speed_km_per_s": 3.2, "lifetime_ps": 29, "percent_of_heat": 1.1}, {"branch": 2, "at": "q = (1/11, 0, −1/9)", "equivalent_wavevectors": 2, "frequency_cm-1": 20, "speed_km_per_s": 3.1, "lifetime_ps": 24, "percent_of_heat": 1.0}, {"branch": 3, "at": "q = (1/11, 0, −1/9)", "equivalent_wavevectors": 2, "frequency_cm-1": 34, "speed_km_per_s": 5.0, "lifetime_ps": 8.3, "percent_of_heat": 0.9}, {"branch": 2, "at": "q = (1/11, 1/5, 1/9)", "equivalent_wavevectors": 4, "frequency_cm-1": 35, "speed_km_per_s": 2.9, "lifetime_ps": 11, "percent_of_heat": 0.6}, {"branch": 3, "at": "q = (1/11, 0, 1/9)", "equivalent_wavevectors": 2, "frequency_cm-1": 35, "speed_km_per_s": 4.8, "lifetime_ps": 7.4, "percent_of_heat": 0.6}], "heat_capacity_weighted_anharmonic_linewidth_percent_of_frequency": 4.0, "cubic_forces_at_classical_thermal_displacements_percent_of_harmonic": 21, "four_phonon_percent_of_heat_carrying_phonons_scattering": 18, "tunnelling_percent_of_conductivity": 15}, "structure": {"cell": {"a": 5.223, "b": 8.906, "c": 5.915, "beta": 106.85}, "sites": [["Ag", "2a", 0, 0, 0], ["Ni", "2d", 0, 0.5, 0.5], ["Pd", "4h", 0, 0.1668, 0.5], ["O", "4i", 0.2089, 0, 0.6897], ["O", "8j", 0.2215, 0.3427, 0.6727]], "relaxed_in": "r²SCAN+U (U = 2.4 eV on Ni)", "starting_structure": "a calculated one, made by putting other elements into a structure from the Materials Project or the Crystallography Open Database and relaxing it with the learned potential PET-OMat"}, "ground_state": {"method": "r²SCAN+U", "program": "dft", "energy_above_hull_meV_per_atom": 54, "magnetic_order": "ferromagnetic", "kind_of_order_is_decided_in_this_method": false}, "notes_on_the_results": {"notes": ["The direction of the lowest principal value lies along the normal to a and b.", "In r²SCAN+U the crystal has no gap, or one of under 0.1 eV. Heat that electrons carry, which is most of a good metal's, is left out, and so is their scattering of phonons. In our test, InAs, InSb and black phosphorus, whose calculated gaps are under 0.1 eV, came within 13% of their measured conductivities. Cu, TiC and θ-TaN came within 15% of the lattice's part in published calculations that have that scattering, but W was 4 times as high. Al was about 2 to 3.5 times as high as published even without it. TiN, HfN, TaC and NbC, which were checked for their high values, were 4 to 9 times as high as published lattice parts.", "The conductivity would be 25% higher without four-phonon scattering, and 2% lower in the relaxation-time approximation.", "Our own correction for the longest sound waves, which phono3py's mesh samples poorly, gives 4% of the conductivity.", "The grains' walls are taken to scatter every phonon. The conductivity in grains includes 0.47 W/(m K) of tunnelling, which was calculated again with the walls' scattering added to the modes' widths. The values by axis within one grain include tunnelling.", "Tunnelling isn't calculated again for the mean values without four-phonon scattering and with one isotope of each element, but is held at 0.46 W/(m K).", "By the fitted force constants, the lowest optical mode at Γ is 60 cm⁻¹, moving the atoms mostly along b, with 77% of its kinetic energy on Ag and 12% on Pd; and the lowest mode of the waves that double the cell, at q = (0, 0, 1/2), is 17 cm⁻¹, moving the atoms mostly along a, with 60% of its kinetic energy on Pd, 26% on O (17% on O2) and 14% on Ni. Under 40 cm⁻¹ the fit can be off by tens of cm⁻¹, and can hide a weak instability. A mode can be low because its atoms are heavy, so these shares needn't show which atom is held most loosely.", "At 600 K its phonons are strongly damped. Heat then also shifts their frequencies, which is left out, and can change the value by a third or more.", "In its harmonic spectrum, by frozen waves, a mode at Γ or on the zone's boundary is too soft, beside the calculation's noise, to be sure of its frequency or that it's real.", "The remaining notes are on the crystal's structure and ground state.", "The magnetic order is undecided, since the lowest states are too close to rank with confidence.", "The gap depends on the order: in r²SCAN+U and on the same k-points, another state, with opposed spins and no net moment, has a gap of 0.40 eV.", "The crystal comes out as a metal with its U, which suits insulators: a U favours moments, and an order of charges or orbitals that would open a gap can be missed."]}, "run_times": {"this_property": ["Drawing of randomly displaced supercells: 2 s on 4 vCPUs (AMD EPYC).", "r²SCAN+U single point, 146 runs (spin-polarised): from 29 s (30 atoms, 36 k-points) to 2.5 min (50 atoms, 60 k-points) on 16 vCPUs (AMD EPYC), summing to 2.6 h.", "phono3py and FourPhonon, phonon Boltzmann transport with three-phonon scattering and randomly sampled four-phonon processes, after a fit of force constants to given forces (10 atoms, 990 three-phonon q-points): 7.9 min on 16 vCPUs (Intel Xeon).", "Together these used 43 vCPU-hours."]}}